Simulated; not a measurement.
{"property": "capture of carriers at a defect's level", "host": "monoclinic HfO₂", "formula": "HfO2", "space_group": "P2_1/c", "defect": "N on a site of O next to Sr on a site of Hf", "symbol": "N_O–Sr_Hf", "level": "(-2/-3)", "lies_on": "site 1 of O's 2 kinds (4 Hf at a mean 2.20 Å in the crystal)", "method": "Every value is calculated by DFT, and not measured, in our plane-wave PAW DFT code. Each is under its method's name: the screened hybrid HSE06; DD-r²SCAN, which is r²SCAN with a share of 1/ε∞ = 0.22 of unscreened exact exchange; the middle-range hybrid HISS; or plain r²SCAN, whose gap is too narrow. The cell has 144 sites, on r²SCAN's lattice, with one mean-value k-point and smooth cutoffs centred on 510 eV (HSE06 and HISS) and 540 eV (DD-r²SCAN and r²SCAN). Each charge's start came from a search of many sites, shapes and spins in r²SCAN and HSE06, on an earlier build. HSE06 relaxed those starts. To find two states that a downhill path joins, one charge's structure is then given the other charge and relaxed. Each method relaxed both states at those spins, and followed each along the line through the minima, with closed shells kept unpolarised. Lower electronic states were searched for at both minima's structures, and not at the other points. The points take a looser SCF tolerance than the default, which moved a test's energy by under 0.2 meV. Where the carrier leaves its orbital on the defect, the difference of the two curves is extended as a straight line. Levels have Kumagai and Oba's correction (Phys. Rev. B 89, 195205), and count from that method's own band edges. The ions beyond the cell are added, as a second vibration that a point charge displaces, to the relaxation energies, Huang–Rhys factors, light, barriers and cross-sections. Cross-sections follow Alkauskas, Yan and Van de Walle (Phys. Rev. B 90, 075202), on each method's anharmonic curves. All take HSE06's electron–phonon coupling with the bands within 26 meV of the edge, uncorrected for the cell's charge, and a point charge's Sommerfeld factor at HSE06's harmonic mean mass. That analysis is by our own code. There is no spin–orbit coupling, dispersion term, vibrational entropy or narrowing of the gap by vibrations.", "lab_check": {"result": "This kind missed most of the marks that were set before it was compared with measurements. Only its levels passed. The figures are HSE06's, mostly for Si, Ge and GaN, and no gate oxide or silicon nitride was checked.", "levels": "Passed in HSE06 and DD-r²SCAN, and missed in the other two. 55 of 57 were found, and missed by 0.13 eV on average (10% of the gap), and by up to 0.67. DD-r²SCAN's missed by 0.13, HISS's by 0.18 and r²SCAN's by 0.28. Differences within a host missed by 0.14 eV, which is 90% of their mean size, though those over 0.2 eV had the right sign in 93% of pairs. The only three in oxides (Ga₂O₃ and ZnO) were all about 0.4 eV too shallow (34 to 71% of their depth). HSE06's gaps of GaN and AlN are 8% too narrow, and the other hybrids' 5 to 16% too wide. Oxides' gaps may be further off.", "relaxation_energies": "Missed. 20 were too large by 0.17 eV on average (53% of the measured mean), as an offset and not a factor, and the other hybrids' were larger still. In GaN about 0.07 eV of that comes from how the measured ones are defined. Changes within a host were good to 28%, and those over 0.1 eV had the right sign in 96% of pairs. Ten phonon energies were 37% too low, largely as they leave out the ions beyond the cell.", "light": "Missed. All 16 energies were too low, by 0.45 eV on average (17%; DD-r²SCAN's missed by 12% and HISS's by 11%) and by up to 1.3 in ZnO, though changes over 0.2 eV within a host all had the right sign. Ten widths in GaN were within 11% on average, but their order was unreliable.", "cross_sections": "Missed badly. 30 of 44 got a value. The 16 that release under three times their relaxation energy were off by a median factor of 10, and by up to 10⁵. The other 14 were off by a median factor of about 6,000, and by up to 10¹⁰ or more, nearly all too low, as were all 7 at attractive centres.", "barriers": "Missed. The cross-sections' own had a value for only 11, which missed by 0.02 eV on average, or as much as their size. Of the 16 classical barriers on the curves, 8 were under 0.1 eV, and the rest were 0.12 to 2.3 eV. So a high barrier or a small cross-section here doesn't show that the real capture is slow."}, "known_error": "A random sample, of 69 levels of 25 defects, was repeated in HSE06 in a cell about twice as large, at one k-point. In gaps over 2 eV the levels moved by 0.3% of the gap on average, the relaxation energies by 1.5% of their mean and the barriers by 5% of theirs. In narrower gaps those were 1.3%, 7% and 27%, the last mostly in a few cases. Cross-sections typically moved under twofold, but at worst by over 10⁵ (in Ge). By the later, fuller set of those repeats, about one in nine distances between the minima, and one in seven Huang–Rhys factors, moved by 10% or more. Searching 26 crossings in all coordinates changed their barriers by about 20% of their mean, and lowered 5 by over 0.1 eV. In a small cell, VASP's HSE06 repeated 172 sums of the two relaxation energies to 0.3% of their mean in the wider gaps, and to 0.5% in the narrower. In one more it ended in another electronic state, and was 55% higher. A barrier that rests on an extended curve is rough. Searching 61 defects again, with three times the random moves, found a lower state at 7 of their 183 stable charges (4%).", "definitions": "Q is the mass-weighted distance along the straight line from the higher charge's minimum (x = 0) to the lower's (x = 1). A charge's relaxation energy is its energy at the other's structure above its own minimum. Its phonon energy is from the cell's curvature along Q about that minimum, and its Huang–Rhys factor counts the phonons in its relaxation. A barrier on the curves is the least classical energy at which the two states meet, with the carrier at its band's edge. Tunnelling or a crossing off the line can make a real activation energy far lower, and a repulsive centre's field adds to it. Marcus's is (released − λ)²/4λ, for the mean relaxation energy λ, where the two are within twofold. A capture is inverted if it releases more than the final charge's relaxation energy. Light's energies are vertical ones, between the level and that band's edge. They're given where they lie in the gap and both charges keep the carrier on the defect, and don't show that it glows. A width is at half height, for a Gaussian. It takes one vibration along the line for all those in the cell, and so is narrower than they would give wherever soft and stiff ones both take part. A cross-section is for direct capture by many phonons alone, into one final structure, and is the coefficient over √(3kT/m), with the density-of-states mass. It leaves out capture through excited or hydrogen-like states, other vibrations, Auger capture and light, so a real one can be far larger. The carrier is taken to be in its band, though many oxides trap holes by themselves. A host's atom between the sites, with an empty site beside it, has sometimes just swung aside by about 1 Å, with its bonds whole. A small v is a vacancy.", "notes_with_values_in_HSE06_unless_they_name_another_method": ["In this host HSE06 traps a hole with no defect, about 0.11 eV from its band's edge. So a defect binds one only by as much as its level is deeper than that.", "Some of these results are doubtful; see the notes after them."], "band_gap_eV": {"HSE06": 5.72, "DD-r²SCAN": 6.58, "HISS": 6.58, "r²SCAN": 4.59}, "level_above_valence_band_eV": {"HSE06": 2.68, "DD-r²SCAN": 3.24, "HISS": 3.4, "r²SCAN": 1.95}, "distance_between_the_minima_u½Å": {"HSE06": 3.04, "DD-r²SCAN": 3.11, "HISS": 3.12, "r²SCAN": 2.94}, "longest_move_of_an_atom_Å": {"HSE06": 0.13, "DD-r²SCAN": 0.13, "HISS": 0.13, "r²SCAN": 0.12}, "part_of_each_relaxation_energy_from_ions_beyond_the_cell_eV": 0.28, "states": [{"charge": -2, "net_spin_μB": 1, "structure_in_HSE06": "One Sr lies on a 7-fold site of Hf, with 6 O at 2.26 to 2.44 Å and 1 N at 2.47 Å. One N lies on a 4-fold site of O, with 3 Hf at 2.15 to 2.21 Å, 1 Sr at 2.47 Å and 5 O at 2.58 to 2.79 Å. Those two atoms are 2.47 Å apart.", "relaxation_energy_eV": {"HSE06": 1.13, "DD-r²SCAN": 1.18, "HISS": 1.23, "r²SCAN": 1.02}, "phonon_energy_meV": {"HSE06": 27, "DD-r²SCAN": 27, "HISS": 28, "r²SCAN": 27}, "Huang_Rhys_factor": {"HSE06": 34.0, "DD-r²SCAN": 36.0, "HISS": 37.0, "r²SCAN": 31.0}}, {"charge": -3, "net_spin_μB": 0, "structure_in_HSE06": "One Sr lies on a 7-fold site of Hf, with 6 O at 2.28 to 2.45 Å and 1 N at 2.45 Å. One N lies on a 4-fold site of O, with 3 Hf at 2.05 to 2.08 Å, 1 Sr at 2.45 Å and 1 O at 2.64 Å. Those two atoms are 2.45 Å apart.", "relaxation_energy_eV": {"HSE06": 1.13, "DD-r²SCAN": 1.17, "HISS": 1.21, "r²SCAN": 1.06}, "phonon_energy_meV": {"HSE06": 29, "DD-r²SCAN": 29, "HISS": 29, "r²SCAN": 28}, "Huang_Rhys_factor": {"HSE06": 33.0, "DD-r²SCAN": 34.0, "HISS": 35.0, "r²SCAN": 31.0}}], "electron_capture": {"reaction": "N_O–Sr_Hf(-2) + e⁻ → N_O–Sr_Hf(-3)", "centre": "repulsive", "energy_released_eV": {"HSE06": 3.04, "DD-r²SCAN": 3.34, "HISS": 3.17, "r²SCAN": 2.63}, "Marcus's_barrier_eV": {"HSE06": 0.81, "DD-r²SCAN": 0.99, "HISS": 0.78, "r²SCAN": 0.61}, "emitted_light_eV": {"HSE06": 1.91, "DD-r²SCAN": 2.17, "HISS": 1.96, "r²SCAN": 1.57}, "its_width_at_0_K_eV": {"HSE06": 0.5, "DD-r²SCAN": 0.51, "HISS": 0.52, "r²SCAN": 0.49}, "absorbed_light_that_frees_the_carrier_eV": {"HSE06": 4.16, "DD-r²SCAN": 4.52, "HISS": 4.41, "r²SCAN": 3.65}, "direct_multiphonon_cross_section_at_300_K_cm²": {"HSE06": "under 1e-24", "DD-r²SCAN": "under 1e-24", "HISS": "under 1e-24", "r²SCAN": "under 1e-24"}, "in_HSE06": {"coupling_eV_per_u½Å": 0.01, "coupling_taken_at": "N_O–Sr_Hf(-3)", "Sommerfeld_factor_at_300_K": 0.00016}}, "hole_capture": {"reaction": "N_O–Sr_Hf(-3) + h⁺ → N_O–Sr_Hf(-2)", "centre": "attractive", "energy_released_eV": {"HSE06": 2.68, "DD-r²SCAN": 3.24, "HISS": 3.4, "r²SCAN": 1.95}, "barrier_rests_on_an_extended_curve_in": "HSE06, DD-r²SCAN, HISS and r²SCAN", "Marcus's_barrier_eV": {"HSE06": 0.53, "DD-r²SCAN": 0.91, "HISS": 0.97, "r²SCAN": 0.2}, "emitted_light_eV": {"HSE06": 1.56, "DD-r²SCAN": 2.06, "HISS": 2.17, "r²SCAN": 0.93}, "its_width_at_0_K_eV": {"HSE06": 0.51, "DD-r²SCAN": 0.52, "HISS": 0.53, "r²SCAN": 0.48}, "absorbed_light_that_frees_the_carrier_eV": {"HSE06": 3.81, "DD-r²SCAN": 4.41, "HISS": 4.62, "r²SCAN": 3.01}, "doubts_on_the_cross_section": "An attractive centre often captures much faster through its hydrogen-like states.", "direct_multiphonon_cross_section_at_300_K_cm²": {"HSE06": 1.6e-21, "DD-r²SCAN": "under 1e-24", "HISS": "under 1e-24", "r²SCAN": 3.4e-18}, "in_HSE06": {"coupling_eV_per_u½Å": 0.0008, "coupling_taken_at": "N_O–Sr_Hf(-2)", "Sommerfeld_factor_at_300_K": 45.0, "coefficient_at_300_K_cm³_per_s": 1e-14, "cross_section_cm²": {"150 K": 2.4e-22, "450 K": 1.1e-20}, "its_activation_energy_near_300_K_eV": 0.11}}, "agreement_between_methods": {"the_level_lies": {"in the gap's lower half": "HSE06, DD-r²SCAN and r²SCAN", "in the gap's upper half": "HISS"}, "the_lower_barrier_on_the_curves_is": {"the hole's": "HSE06, DD-r²SCAN and r²SCAN", "the electron's": "HISS"}, "the_electron's_capture_is": {"inverted": "HSE06, DD-r²SCAN, HISS and r²SCAN"}, "the_hole's_capture_is": {"inverted": "HSE06, DD-r²SCAN, HISS and r²SCAN"}, "range_of_λ_among_the_hybrids_as_percent_of_its_mean": 8}, "atoms_in_HSE06": {"orbital_that_takes_the_carrier": "By Löwdin's projections at x = 0.5 and one k-point, which can make like atoms differ, it has 67% on N1 (mostly p), and 1% on the half of the atoms that is furthest from the defect.", "bonds_and_near_distances_that_change_most_Å_from_-2_to_-3": ["Hf3–N1 2.206 → 2.082", "Hf2–N1 2.205 → 2.082", "Hf1–N1 2.152 → 2.053", "Hf3–O12 2.067 → 2.161", "Hf2–O11 2.078 → 2.156", "Hf1–O10 2.120 → 2.196"], "columns": "atom | place at x = 0, in Å from the defect's middle | move to x = 1, in Å | moments at x = 0 and 1, in μB | Bader charges likewise", "nearest_atoms": ["Sr1 | -0.64 0.61 -0.87 | 0.01 0.00 -0.01 | 0.06 0.00 | 1.58 1.56", "N1 | 0.64 -0.61 0.87 | -0.04 -0.01 -0.01 | 0.72 0.00 | -1.32 -1.77", "Hf2 | -1.10 -1.66 1.71 | 0.07 0.04 -0.04 | 0.02 0.00 | 2.72 2.69", "Hf3 | 1.57 -2.06 -0.51 | -0.05 0.08 0.08 | 0.02 0.00 | 2.73 2.71", "O1 | -2.59 1.67 -1.27 | -0.02 0.00 0.00 | 0.01 0.00 | -1.35 -1.35", "O2 | -1.83 -1.19 -0.14 | -0.05 0.03 -0.01 | 0.01 0.00 | -1.34 -1.34", "O3 | 0.15 2.17 0.67 | -0.01 0.02 -0.02 | 0.01 0.00 | -1.40 -1.40", "O4 | -1.43 -0.15 -3.02 | -0.01 0.00 -0.01 | 0.00 0.00 | -1.35 -1.35", "O5 | 0.61 2.22 -2.17 | 0.01 0.00 -0.01 | 0.00 0.00 | -1.39 -1.39", "O6 | 1.08 -0.69 -2.01 | 0.01 0.00 -0.04 | 0.01 0.00 | -1.40 -1.41", "O7 | 0.06 -0.59 3.38 | -0.02 0.02 0.04 | 0.03 0.00 | -1.40 -1.40", "O8 | 0.02 -3.25 0.51 | -0.01 -0.01 0.01 | 0.00 0.00 | -1.41 -1.41", "O9 | 2.34 -2.73 1.41 | 0.06 -0.07 -0.01 | 0.03 0.00 | -1.35 -1.36", "O10 | 1.91 1.62 4.06 | -0.01 -0.02 -0.01 | 0.00 0.00 | -1.37 -1.37", "O11 | -2.86 -2.75 1.48 | 0.01 -0.01 -0.02 | 0.00 0.00 | -1.36 -1.37", "O12 | 2.76 -3.60 -1.20 | -0.01 0.02 0.00 | 0.00 0.00 | -1.37 -1.37"]}, "curves_in_HSE06": {"columns": "x | Q in u½Å | the cell's energy in eV above its own minimum, of N_O–Sr_Hf(-2) | of N_O–Sr_Hf(-3). Brackets mark a point that the curve leaves out, as one charge's electrons are changing their state there or before it, and a dash one that wasn't obtained.", "points": ["-1.81 | -5.52 | 2.598 | 6.057", "-1.32 | -4.03 | 1.397 | 4.242", "-0.86 | -2.62 | 0.596 | 2.788", "-0.41 | -1.25 | 0.137 | 1.644", "0.00 | 0.00 | 0.000 | 0.847", "0.25 | 0.76 | 0.052 | 0.484", "0.50 | 1.52 | 0.208 | 0.219", "0.75 | 2.28 | 0.472 | 0.056", "1.00 | 3.04 | 0.843 | 0.000", "1.40 | 4.26 | 1.658 | 0.148", "1.80 | 5.47 | (2.691) | 0.612", "2.19 | 6.68 | – | 1.414", "2.60 | 7.90 | – | 2.616"]}, "host_crystal": {"primitive_cell_Å": ["5.1136 0.0000 -0.0068", "0.0000 5.1816 0.0000", "-0.8647 0.0000 5.2237"], "supercell_matrix": [[-1, 2, -1], [1, 2, 1], [2, -1, -1]], "nearest_image_Å": 12.4, "means_over_directions_in_r²SCAN": {"optical_permittivity": 4.55, "static_permittivity": 17.6, "mean_longitudinal_optical_phonon_meV": 83}, "masses_of_one_band_and_valley_in_HSE06": {"electron": {"density_of_states": 1.6, "harmonic_mean": 1.3}, "hole": {"density_of_states": 3.1, "harmonic_mean": 2.7}}}, "notes_on_the_results": {"notes_with_values_in_HSE06_unless_they_name_another_method": ["N_O–Sr_Hf(-2) is never the lowest charge (a negative U), by at least 0.09 eV: -1 and -3 are equal at 2.69 eV from the valence band's edge, though their lowest states and its own aren't all on one kind of site.", "This N_O–Sr_Hf(-3) lies 0.09 eV above the lowest that was found at that charge, and so is metastable. The level between the two charges' lowest states is at 2.60 eV from the valence band's edge.", "In the search for starts this pair at -3 lay above its separated parts at every Fermi level, so there it isn't bound, and would last only while they can't move."]}, "run_times": ["HSE06 relaxation and search for lower electronic states in our DFT code, 4 runs (144 atoms): 31 to 46 s each on one H100.", "HSE06 in our DFT code: both charges' relaxations, the points of both curves, and the searches for lower electronic states (144 atoms): 224 s on one H100.", "HSE06 relaxation of the perfect supercell, and band edges in the primitive cell, in our DFT code (144 atoms): 19 s on one H200.", "HSE06 electron–phonon couplings with the band edges in our DFT code (144 atoms): 170 s on one H100.", "DD-r²SCAN in our DFT code: both charges' relaxations, the points of both curves, and the searches for lower electronic states (144 atoms): 292 s on one H100.", "DD-r²SCAN relaxation of the perfect supercell, and band edges in the primitive cell, in our DFT code (144 atoms): 17 s on one H200.", "HISS in our DFT code: both charges' relaxations, the points of both curves, and the searches for lower electronic states (144 atoms): 321 s on one H100.", "HISS relaxation of the perfect supercell, and band edges in the primitive cell, in our DFT code (144 atoms): 49 s on one H200.", "r²SCAN in our DFT code: both charges' relaxations, the points of both curves, and the searches for lower electronic states (144 atoms): 1,003 s on 32 vCPUs (Intel Xeon 6975P-C).", "r²SCAN relaxation of the perfect supercell, and band edges in the primitive cell, in our DFT code (144 atoms): 20 s on 32 vCPUs (AMD EPYC)."]}